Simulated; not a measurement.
{"formula": "HoAl3(BO3)4", "space_group": "R32", "property": "point defect", "of": {"defect": "N on O's site", "site": ["O", "9e", 0.5916, 0, 0.5]}, "method": {"name": "HSE06 supercell at one k-point, with the atoms held where r²SCAN left them after a search in PBEsol, and corrected for its size", "program": "VASP 6.6.1, with our DFT code for the band gap and the permittivities, and pydefect 0.10.1 for the correction"}, "notes": ["Only the nearest neighbours are listed, so longer bonds may be left out.", "The remaining notes are on the crystal's structure and ground state.", "Ho is calculated as trivalent, with its 4f electrons held in the core, so their moment and levels are left out. Its PAW file is pslibrary's, regenerated with an added f projector that was set by agreement with VASP.", "The gap in r²SCAN is usually too narrow, but the 4f levels that are left out, above all Pr's and Tb's, can really lie inside a wide gap, and make the real one narrower still."], "caution": "Some of these results are doubtful; see the notes after them.", "structure": {"cell": {"a": 9.276, "c": 7.208}, "sites": [["Ho", "3a", 0, 0, 0], ["Al", "9d", 0.5556, 0, 0], ["B", "3b", 0, 0, 0.5], ["B", "9e", 0.4433, 0, 0.5], ["O", "9e", 0.5916, 0, 0.5], ["O", "9e", 0.8512, 0, 0.5], ["O", "18f", 0.033, 0.2164, 0.1872]], "relaxed_in": "r²SCAN", "starting_structure": "a measured one from the Crystallography Open Database"}, "values": {"host_band_gap_eV": 7.53, "stable_charges": [0, -1], "further_charges_may_be_stable": true, "transition_levels": [{"charges": "0/-1", "above_valence_band_eV": 2.78, "below_conduction_band_eV": 4.74}]}, "ground_state": {"method": "r²SCAN", "program": "our DFT code", "energy_above_hull_meV_per_atom": 0, "magnetic_order_without_4f_moments": "none"}, "notes_on_the_results": {"notes": ["Charges from +1 to −1 were calculated, in a supercell of 120 atoms whose images lie 11.0 Å apart. There, at one mean-value k-point, away from Γ, VASP relaxed eleven defect structures with PBEsol, and then, with r²SCAN, the best at each charge that the defect held. A relaxation stops, often at its first step in the second functional, once it is predicted to gain under 4 meV more in the first or 8 meV in the second, and that gain is counted. One that runs out of steps may have up to 50 meV left. The size correction (after Kumagai and Oba) uses a static permittivity of 9.7 to 11.0 by axis. Of three sites it is on the one that is lowest at a charge of −1, by 0.14 and 0.46 eV in PBEsol. Its other charges were started only there, and on another site its levels may differ.", "VASP then ran HSE06 on three of the defect's structures and on the perfect cell, with the atoms held. Those are the states that were stable in r²SCAN or might become so, and the hybrid hasn't tested any other charge. The valence-band top is the perfect cell's highest level, moved by r²SCAN's step from its k-point to the true top, and the gap of 7.5 eV is HSE06's by our DFT code. The 4f electrons of Ho are held in the core, so any band edge, level or trapping that they would bring is left out.", "The study in r²SCAN has these doubts. At a charge of +1, but for the move of the valence-band top to HSE06's, holes are bound hardly more deeply than in the perfect crystal, if at all, and may lie on the host. So that charge isn't counted. Whether a charge more positive than 0 is stable isn't known, since that turns on an energy that this method can't give. The hybrid ran only on its structures, so a level beside a charge of +1 isn't settled here either.", "As the Fermi level rises through the gap, the defect's charge goes from 0 to −1. (0/−1) lies 2.78 eV above the valence-band top and 4.74 eV below the conduction-band bottom. No positive state was found to be stable in the gap (though the crossing (+1/0) lies only 0.02 eV inside the valence band).", "Counting from the valence-band top, the study from r²SCAN's energies, in the same gap, has (+1/0) at 0.50 eV; (0/−1) at 2.90 eV. Not all of that study's levels are settled.", "At a charge of −1, it has 1 B at 1.38 Å and 2 Al at 1.88 Å, where O had 1 B at 1.38 Å and 2 Al at 1.93 Å. At a charge of 0, with one unpaired electron and 76% of the atoms' spin on one N, it has 1 B at 1.42 Å and 2 Al at 1.95 Å, where O had 1 B at 1.38 Å and 2 Al at 1.93 Å.", "At a charge of +1, HSE06 leaves a force of 1.2 eV/Å, net of any in the perfect cell, on an atom of a localised state that misses being stable by 0.02 eV, so that state might gain up to some tenths of an eV by relaxing.", "HSE06 often makes so wide a gap too narrow, by a few tenths of an eV or, in the widest, by over 2 eV, so levels may lie further from one edge or both than is given, and one just inside the true gap may be missed."], "on_the_method": {"known_error": "Only two deep acceptors' levels were checked, which were 0.06 and 0.13 eV deeper than measured."}}, "run_times": {"this_property": ["Our DFT code, r²SCAN single point (20 atoms, 4×4×4 k-mesh): 17 s on 4 vCPUs (Intel Xeon).", "Our DFT code, HSE06 single point with band energies (20 atoms, 28 k-points, bands at 4 k-points): 47 s on 16 vCPUs (Intel Xeon).", "Our DFT code, r²SCAN single point with band energies (20 atoms, 100 k-points, bands at 4 k-points): 16 s on 4 vCPUs (Intel Xeon).", "Our DFT code, r²SCAN DFPT Γ-point phonons, permittivity and Born charges with their ground state (20 atoms, 4×4×4 k-mesh): 4.5 min on 16 vCPUs (AMD EPYC).", "pydefect, finite-size charge corrections, 12 runs: 2 to 3 s each on 4 vCPUs, summing to 30 s.", "Its runs, timed or not, include those on the perfect crystal, and the semilocal search for the defect's structures."]}}